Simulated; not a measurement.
{"formula": "Ba2TiOF6", "space_group": "Cc", "property": "point defect", "of": {"defect": "Al on Ti's site"}, "method": {"name": "r²SCAN supercell at one k-point, searched from several starting structures in PBEsol, corrected for its size, and set against HSE06's band edges", "program": "VASP 6.6.1, with our DFT code for the band edges and the permittivity, and pydefect 0.10.1 for the correction", "known_error": "Twenty-four acceptors' levels were 0.26 eV from measured ones on average, and mostly too deep; formation energies were 0.5 eV off for Schottky and Frenkel pairs, nearly all in halides, and a like calculation of neutral oxygen vacancies was 0.8 eV off."}, "notes": ["Charges from +1 to −1 were calculated, in a supercell of 80 atoms whose images lie 11.4 Å apart. There, at one mean-value k-point, away from Γ, VASP relaxed nine defect structures with PBEsol, and then, with r²SCAN, the best at each charge that the defect held. A relaxation stops, often at its first step in the second functional, once it is predicted to gain under 4 meV more in the first or 8 meV in the second, and that gain is counted. One that runs out of steps may have up to 50 meV left. The size correction (after Kumagai and Oba) uses a static permittivity of 10.6 to 13.0 by axis.", "Only the nearest neighbours are listed, so longer bonds may be left out.", "The remaining notes are on the crystal's structure and ground state.", "In a wide-gap oxide of Ti, V, Nb, Ta, Mo or W, the gap in r²SCAN is typically 0 to 15% below the measured edge of absorption, by our tests."], "caution": "Some of these results are doubtful; see the notes after them.", "structure": {"cell": {"a": 11.411, "b": 9.306, "c": 7.224, "beta": 126.73}, "sites": [["Ba", "4a", 0, 0.1203, 0], ["Ba", "4a", 0.2027, 0.3265, 0.655], ["Ti", "4a", 0.3767, 0.0063, 0.569], ["O", "4a", 0.3723, 0.0632, 0.7934], ["F", "4a", 0.0018, 0.1456, 0.3719], ["F", "4a", 0.0584, 0.4053, 0.1771], ["F", "4a", 0.1872, 0.0863, 0.8903], ["F", "4a", 0.2814, 0.1823, 0.3906], ["F", "4a", 0.3165, 0.4585, 0.0477], ["F", "4a", 0.4769, 0.1687, 0.209]], "relaxed_in": "r²SCAN", "starting_structure": "a measured one from the Crystallography Open Database"}, "values": {"stable_charges": null, "transition_levels": null, "formation_energy_with_fermi_level_at_valence_band_top_eV": null, "formation_energy_with_fermi_level_in_mid_gap_eV": null}, "ground_state": {"method": "r²SCAN", "program": "our DFT code", "energy_above_hull_meV_per_atom": 7, "magnetic_order": "none"}, "notes_on_the_results": {"notes": ["The band edges are HSE06's, by our DFT code, 5.9 eV apart. Aligned by the mean electrostatic potential, HSE06's valence-band top lies 0.86 eV below r²SCAN's, and its conduction-band bottom 0.58 eV above r²SCAN's, whose gap is 4.42 eV with the supercell's settings. Unless it is said below, a deep level stays put while those edges move, so its depth changes by that edge's shift.", "The defect's levels aren't settled, since at a charge of +1 a run didn't finish or didn't settle.", "The study goes on without counting those runs of the defect, so none of the numbers below is settled. As the Fermi level rises through the gap, the defect's charge goes from 0 to −1. (0/−1) lies 2.77 eV above the valence-band top and 3.09 eV below the conduction-band bottom: its hole traps itself on a single O (one with 1 Al, 2 Ba and 1 Ti neighbours). That comes from the closed shell's own orbital, counted from the band edge, which avoids the self-interaction that spreads such a carrier. This level moves with that edge, so HSE06's shift is no part of its depth. A missing state could only deepen the acceptor level.", "At a charge of −1, it has 4 F at 1.82 to 1.87 Å and 2 O at 1.85 to 1.90 Å, where Ti had 2 O at 1.73 to 2.07 Å and 4 F at 1.90 to 1.96 Å. At a charge of 0 the defect has the trapped hole. 83% of its orbital is on one O. The O's bond to Ti, of 1.82 Å, lengthens by 0.33 Å, its bond to Al, of 1.85 Å, hardly changes, and its 2 bonds to Ba, of 2.93 to 3.18 Å, change by between −0.10 and +0.17 Å. The O moves 0.21 Å relative to those neighbours.", "Formation energy, not settled: 1.01 eV with the Fermi level in mid-gap (1.17 eV at the valence-band top and −1.92 eV at the conduction-band bottom), under the conditions of growth that favour the defect most, with chemical potentials, counted from the elements at 0 K, of −7.16 eV for Al and −7.78 eV for Ti, in equilibrium with O₂ gas at 1000 K and 1 bar, solid BaTiOF₄ from the Materials Project, solid TiO₂ from the Materials Project and solid Ba₃Al₂F₁₂ from the Materials Project. Where the energy is below zero, the defect would form until it had moved the Fermi level. These energies put the crystal 7 meV per atom above its competing phases of other formulas, which is within the functional's error, so it is taken as level with them, which narrows the chemical potentials' range or fixes them.", "At a charge of 0 the defect can capture an electron from the conduction-band bottom, which frees 3.09 eV. Its luminescence isn't settled, since its levels aren't, so these numbers are only for information. The atoms then move, by 3.3 amu^½ Å in mass-weighted distance, and give 1.92 eV to phonons, so the emission peaks at 1.17 eV. Of that relaxation, 0.52 eV is the correction for the cell's size, mostly for the ions' polarisation beyond it. The motion and its forces are only those within the cell. By the forces that set off that motion, the phonons' mean energy is 57 meV, and so the Huang–Rhys factor is 34. That makes the band 0.78 eV wide at half its height in the cold, and 0.87 eV at 300 K. The two states' parabolas cross 0.18 eV up, which is the classical barrier to capture without light. Any error in HSE06's gap passes into these energies.", "At a charge of +1 at least one starting structure didn't settle, or rearranged the whole cell, and is left out.", "These further numbers aren't settled. A state at a charge of +1 isn't counted, since this method can't put a further, loosely held hole on the same footing as the trapped first one. If it is counted, then by r²SCAN's own states, at +1, 0 and −1, without the trapped one, (+1/0) lies 0.03 eV above the valence-band top."]}, "run_times": {"this_property": ["Our DFT code, r²SCAN single point (20 atoms, 32 k-points): 17 s on 4 vCPUs (AMD EPYC).", "Our DFT code, HSE06 single point with band energies (20 atoms, 18 k-points, bands at 2 k-points): 73 s on 16 vCPUs (AMD EPYC).", "Our DFT code, r²SCAN single point with band energies (20 atoms, 60 k-points, bands at 4 k-points): 47 s on 4 vCPUs (AMD EPYC).", "Our DFT code, r²SCAN DFPT Γ-point phonons, permittivity and Born charges with their ground state (20 atoms, 32 k-points, further k-points of its own for the field's response): 53 s on 16 vCPUs (AMD EPYC).", "pydefect, finite-size charge corrections, 16 runs: 2 to 3 s each on 4 vCPUs (AMD EPYC), summing to 36 s.", "Its runs, timed or not, include those on the perfect crystal, and any on an element, but not those behind its hull of competing phases."]}}